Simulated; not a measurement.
{"material": "amorphous Bi₇₀Ta₃₀ oxide", "family": "optical oxide films and glasses", "design": {"base": "Bi", "second": "Ta", "second_percent": 30, "third": null, "third_percent": 0, "fourth": null, "fourth_percent": 0}, "nominal_atomic_percent": {"Bi": 25.0, "O": 64.29, "Ta": 10.71}, "method": "One cell of this glass, which learned potentials quenched from the melt and DFT then relaxed. One cell's values scatter about the glass's. Springs kept the hot anions from pairing. So fast a quench leaves more disorder than a real glass has, and the composition may really crystallise or unmix. VASP then calculated the cells in r²SCAN+rVV10 at one k-point, without spin. A cell counts as relaxed if no force is over 0.15 eV/Å. A learned potential proposes how the ions follow a strain or a field, and directions in which it slides are pinned. That can leave one cell's modulus a fifth too high. The moduli are Voigt's averages, an upper bound. Neighbours are counted within 1.32 times the cation's usual distance to its three nearest anions, and their means are over the cations. The mean bond length averages each kind of bond's median. The formation energy is from the elements' crystals and molecules, whose runs had their own cutoff and k-meshes, with no correction. The electrons' responses are plain r²SCAN's. The spectrum is of independent electrons on a finer mesh, with the empty bands raised by HSE06's shift. Tauc's line is fitted where α is 30,000 to 200,000 per cm, and no gap is given where it ends well below the cells' lowest transitions. The index is at 633 nm, from ε∞ in a finite field, with that spectrum's dispersion.", "check_against_measurements": {"summary": "Against measurements on dense films and bulk glasses of oxides and oxynitrides, this method's mean error, and its root-mean-square error in a change, were: density 1% low and 5% (45 cases); Young's modulus 18% low and 21% (29 cases); index 1% high and 3% (34 cases); dielectric constant κ 3% low and 37% (76 cases); Tauc gap 13% low and 23% (31 cases, and 1 with no value). Over amorphous materials of all sorts, they were 1% high and 2% for 50 bond lengths, and 1% high and 13% for 53 coordination numbers. No formation energy or thermal conductivity was compared.", "properties": {"density": {"bar": "met", "least_change_taken_as_resolved": "12%"}, "Young's modulus": {"bar": "missed, with an error in a change of 21% (23% among films), against a bar of 11% and 64% for predicting no change", "least_change_taken_as_resolved": "26%"}, "refractive index": {"bar": "missed, with an error in a change of 4.1% among films, against a bar of 3.5% and 19% for predicting no change", "least_change_taken_as_resolved": "7%"}, "dielectric constant κ": {"bar": "missed, with an error in a change of 37% (45% among films), against a bar of 15% and 90% for predicting no change", "least_change_taken_as_resolved": "57%"}, "Tauc gap": {"bar": "missed, with an error in a change of 23%, against a bar of 9% and 39% for predicting no change", "least_change_taken_as_resolved": "26%"}, "mean bond length": {"bar": "missed, with an error in a change of 2.7% among films, against a bar of 2% and 22% for predicting no change", "least_change_taken_as_resolved": "4%"}, "mean coordination number": {"bar": "missed, with an error in a change of 13% (15% among films), against a bar of 10% and 69% for predicting no change", "least_change_taken_as_resolved": "17%"}}}, "atoms_in_the_cell": {"Bi": 25, "O": 65, "Ta": 11}, "density_g_per_cm3": 8.511, "youngs_modulus_gpa": 55.504, "mean_coordination": 5.361, "mean_bond_length_angstrom": 2.206, "formation_energy_ev_per_atom": -1.999, "bulk_modulus_gpa": 44.817, "shear_modulus_gpa": 21.454, "failures": [], "structure_from_the_learned_potential": {"cubic_cell_side_angstrom": 11.823, "positions_angstrom": {"Bi": [[0.926, 4.305, 5.083], [4.913, 0.505, 9.932], [9.913, 6.44, 5.167], [0.342, 9.563, 4.803], [3.934, 10.107, 3.587], [2.965, 5.436, 8.955], [7.41, 4.396, 0.069], [2.585, 11.359, 6.773], [1.202, 3.424, 11.542], [4.42, 3.252, 1.425], [10.557, 3.837, 7.777], [1.54, 0.951, 2.537], [5.296, 8.644, 0.501], [6.962, 0.113, 5.676], [8.188, 9.842, 9.037], [7.754, 3.17, 3.963], [8.523, 10.064, 2.93], [11.654, 7.286, 8.251], [2.556, 9.718, 10.074], [8.542, 1.678, 9.468], [10.368, 5.024, 1.965], [6.926, 4.947, 7.306], [4.1, 1.912, 4.948], [9.541, 1.405, 1.214], [4.01, 6.408, 3.545]], "O": [[2.905, 5.025, 11.229], [11.501, 5.454, 6.673], [7.938, 8.828, 4.765], [1.676, 3.805, 8.457], [7.822, 6.764, 6.793], [1.762, 10.154, 2.47], [2.606, 6.305, 1.928], [9.248, 6.716, 2.98], [7.216, 0.154, 9.018], [8.835, 1.404, 4.621], [10.982, 0.148, 5.628], [5.672, 1.158, 0.066], [8.728, 4.052, 6.714], [6.314, 2.127, 5.337], [9.681, 0.614, 10.855], [0.669, 2.541, 3.754], [11.141, 8.93, 2.737], [4.558, 4.393, 3.178], [0.943, 0.905, 7.468], [4.962, 10.696, 1.667], [11.237, 0.405, 3.048], [6.873, 9.418, 7.348], [6.406, 6.598, 4.115], [9.916, 3.035, 3.046], [3.458, 9.136, 7.884], [11.214, 3.012, 5.802], [7.865, 4.83, 2.08], [7.653, 5.115, 9.273], [4.998, 8.848, 5.274], [4.821, 11.791, 5.502], [2.408, 0.408, 4.496], [4.54, 1.474, 2.679], [9.561, 10.337, 7.444], [9.984, 1.219, 8.038], [2.415, 8.701, 5.086], [5.171, 6.919, 6.797], [9.86, 8.167, 9.423], [2.352, 2.942, 1.435], [2.401, 6.552, 7.062], [8.769, 6.09, 11.665], [3.434, 1.761, 7.241], [7.723, 11.327, 1.176], [2.828, 11.684, 8.998], [10.271, 5.771, 8.942], [0.746, 8.118, 0.291], [7.144, 2.071, 2.25], [11.47, 10.952, 9.404], [3.347, 2.222, 10.148], [3.388, 7.871, 11.486], [6.807, 11.299, 3.628], [1.418, 6.603, 9.759], [9.143, 3.218, 0.061], [1.388, 10.954, 11.632], [7.264, 7.846, 9.843], [4.467, 8.247, 2.498], [11.137, 7.999, 5.733], [11.455, 5.429, 3.876], [0.687, 1.534, 9.972], [4.458, 10.366, 10.711], [0.613, 10.121, 6.992], [0.44, 5.335, 0.539], [6.063, 6.432, 1.125], [7.425, 8.581, 1.951], [11.685, 1.656, 0.593], [10.839, 10.771, 0.627]], "Ta": [[11.674, 0.127, 10.994], [1.989, 6.562, 0.21], [2.159, 1.938, 8.681], [0.34, 9.605, 1.361], [6.159, 0.388, 1.735], [10.758, 1.614, 4.426], [8.694, 6.679, 9.88], [11.048, 11.456, 7.528], [6.691, 8.168, 5.998], [7.329, 6.738, 2.507], [3.551, 7.948, 6.514]]}}, "structure_relaxed_by_dft": {"cubic_cell_side_angstrom": 11.722, "positions_angstrom": {"Bi": [[0.977, 4.249, 5.044], [4.862, 0.559, 9.86], [9.852, 6.337, 5.116], [0.323, 9.554, 4.749], [3.904, 10.031, 3.58], [2.941, 5.385, 8.856], [7.265, 4.395, 0.01], [2.594, 11.227, 6.718], [1.194, 3.359, 11.401], [4.388, 3.228, 1.389], [10.527, 3.799, 7.733], [1.526, 0.921, 2.458], [5.288, 8.603, 0.453], [6.914, 0.116, 5.644], [8.081, 9.792, 9.031], [7.672, 3.181, 3.958], [8.553, 9.971, 2.886], [11.567, 7.346, 8.153], [2.509, 9.625, 10.013], [8.427, 1.744, 9.387], [10.304, 4.942, 1.903], [6.887, 4.885, 7.327], [4.032, 1.903, 4.892], [9.371, 1.377, 1.202], [4.056, 6.342, 3.547]], "O": [[2.904, 5.006, 11.13], [11.443, 5.392, 6.566], [7.966, 8.734, 4.709], [1.568, 3.802, 8.352], [7.822, 6.708, 6.796], [1.678, 9.991, 2.509], [2.606, 6.214, 1.943], [9.244, 6.643, 2.884], [7.084, 0.174, 8.951], [8.725, 1.364, 4.634], [10.848, 0.006, 5.533], [5.599, 1.245, 0.09], [8.659, 3.957, 6.664], [6.208, 2.137, 5.351], [9.563, 0.591, 10.72], [0.666, 2.478, 3.706], [10.855, 8.943, 2.706], [4.597, 4.306, 3.215], [0.912, 0.9, 7.355], [4.893, 10.59, 1.56], [11.11, 0.351, 2.994], [6.823, 9.366, 7.281], [6.427, 6.536, 4.08], [9.81, 2.96, 3.062], [3.435, 9.019, 7.893], [11.163, 2.916, 5.781], [7.818, 4.741, 2.064], [7.641, 5.013, 9.311], [5.003, 8.759, 5.227], [4.745, 11.666, 5.473], [2.344, 0.297, 4.477], [4.47, 1.432, 2.65], [9.488, 10.184, 7.446], [9.877, 1.211, 7.941], [2.451, 8.706, 5.066], [5.182, 6.828, 6.743], [9.863, 8.162, 9.53], [2.312, 2.925, 1.452], [2.403, 6.468, 6.918], [8.732, 6.056, 11.649], [3.406, 1.818, 7.191], [7.673, 11.28, 1.096], [2.762, 11.647, 8.976], [10.141, 5.799, 8.754], [0.686, 8.047, 0.31], [7.094, 2.051, 2.233], [11.457, 10.82, 9.307], [3.19, 2.296, 10.128], [3.327, 7.889, 11.404], [6.688, 11.21, 3.574], [1.434, 6.624, 9.657], [8.962, 3.109, 11.63], [1.33, 10.869, 11.621], [7.204, 7.741, 9.72], [4.513, 8.158, 2.475], [11.03, 7.939, 5.712], [11.42, 5.382, 3.802], [0.552, 1.586, 9.835], [4.465, 10.284, 10.567], [0.63, 10.008, 6.928], [0.41, 5.344, 0.483], [6.039, 6.332, 1.078], [7.462, 8.502, 1.848], [11.607, 1.628, 0.606], [10.637, 10.679, 0.583]], "Ta": [[11.524, 0.13, 10.893], [1.976, 6.512, 0.234], [2.095, 1.925, 8.586], [0.266, 9.542, 1.34], [6.098, 0.36, 1.75], [10.655, 1.569, 4.388], [8.704, 6.664, 9.863], [10.942, 11.362, 7.468], [6.706, 8.086, 5.947], [7.325, 6.67, 2.442], [3.564, 7.884, 6.468]]}}, "run_times": ["melt and quench on the learned potential PET-MAD-S 1.6 (with VASP's single points, to correct its pressure), 6 runs (100 to 101 atoms): 7,350 to 7,962 s each on 4 vCPUs (AMD EPYC, Intel Xeon).", "r²SCAN+rVV10 relaxation in VASP, 6 runs (100 to 101 atoms): 484 to 4,359 s each on 16 vCPUs (AMD EPYC, Intel Xeon).", "r²SCAN response to a field in VASP, 4 runs (100 to 101 atoms): 1,582 to 4,000 s each on 16 vCPUs (AMD EPYC, Intel Xeon).", "r²SCAN+rVV10 force constants in VASP, 3 runs (101 atoms): 661 to 796 s each on 16 vCPUs (AMD EPYC).", "r²SCAN+rVV10 elastic constants in VASP, 6 runs (100 to 101 atoms): 913 to 1,856 s each on 16 vCPUs (AMD EPYC).", "HSE06 levels in VASP, 4 runs (100 to 101 atoms): 198 to 584 s each on 16 vCPUs (AMD EPYC, Intel Xeon).", "r²SCAN optical spectrum in VASP, 4 runs (100 to 101 atoms): 570 to 1,691 s each on 16 vCPUs (AMD EPYC, Intel Xeon).", "a step, with no result, 3 runs: 2,202 to 5,342 s each on 16 vCPUs (AMD EPYC, Intel Xeon)."]}